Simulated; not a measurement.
{"formula": "AlSb", "crystal": "AlSb", "space_group": "F-43m", "property": "how much a point defect lowers the lattice thermal conductivity", "of": {"defect": "a vacancy on Sb's site", "site": "4c (0.25, 0.25, 0.25)", "charge": 1, "unpaired_electrons": 0, "masses_amu": {"Sb": 121.8}, "1e20_per_cm3_as_percent_of_the_atoms": 0.3}, "series": ["Defects on Sb's site in AlSb, at a charge of +1, as scatterers of heat", "A vacancy on Sb's site in AlSb, at each charge, as a scatterer of heat", "A vacancy on Sb's site in different crystals, at a charge of +1, as a scatterer of heat"], "method": {"programs": "VASP 6.6.1 for the forces, phono3py 4.13 for three-phonon scattering and the Boltzmann equation, FourPhonon 1.3 for four-phonon scattering, and our own scripts for the sum over the three lowest branches, isotope scattering (by Tamura's formula), relaxations, force constants and T-matrix", "steps": ["The defect was relaxed in r²SCAN from only 3 starting structures, which ended within 0.08 eV of each other, and the lowest was kept, so a lower structure may have been missed. Its charge and spin were chosen to give a closed shell, and we haven't checked that this charge is the stable one at any Fermi level.", "It was relaxed in r²SCAN in supercells of 64 and 216 sites, and from r²SCAN's structure in HSE06 and in PBEsol in 64, each at that method's own lattice constants, in a uniform background charge. Since one k-point can distort a defect in the small supercell, r²SCAN relaxed it there with 4 symmetric ones, and the force that one alone then leaves was taken out of the other two methods' relaxations. Its distances and stretching constants are given for the large supercell in r²SCAN, and for the small one in the other two.", "In each of those, force constants were calculated for the first neighbours of the vacant site, and for any far-moved or spin-bearing atoms and their neighbours, by moves of ±0.02 Å, with symmetry used for equivalent atoms. HSE06 and PBEsol take the change from the small supercell to the large one from r²SCAN. Further out, to about 12 Å, the change in the force constants comes from the defect's strain and the pure crystal's third-order constants.", "Each phonon's rate of scattering is the T-matrix's, which holds to all orders for one defect in an endless crystal (after Mingo and others, 2010). It's averaged over the defect's orientations, multiplied by the concentration, and added to the phonon's other rates. A rate that is given for a frequency is a weighted mean over the phonons within about 12% of it, each scaled to it as the fourth power (or within about 20% and as the square, for the pure crystal's). So near a sharp resonance it can be far from the rate at that very frequency. Mass and bonds interfere, so their separate parts don't add up to the whole. A resonance here is a frequency at which one scattering channel's phase shift rises through an odd multiple of π/2, where that channel scatters as strongly as it can. It may be sharp or very broad, and is counted only if the shift goes on by at least 0.1π before it falls back. The shifts are found with the crystal's spectrum smoothed over about 0.2% of its highest frequency, so a resonance that needs a sharper feature of that spectrum, such as a flat band's edge, isn't counted. In 200 tests on coarser grids of frequencies and wavevectors, 96% gave the same result within 3%. In the others the lowest resonance moved by up to 60%, or was found on only one grid.", "The pure crystal was relaxed in each method, at 0 K and with no thermal expansion. HSE06's was relaxed in r²SCAN with the hybrid's change in the forces and stress added, as found in a supercell of 64 atoms.", "Its harmonic force constants come from moving each atom by ±0.02 Å, in r²SCAN in a supercell of 216 atoms. HSE06's and PBEsol's are those, plus the method's own difference from r²SCAN in 64 atoms. Each supercell has one k-point, away from Γ, and a cutoff of 420 eV. The dipoles' long-range part has VASP's Born charges in PBEsol, and the electronic permittivity in r²SCAN from our DFT code. It's multiplied by 1.05 in HSE06 and 0.91 in PBEsol, as fitted to their distant force constants.", "Its third- and fourth-order constants were fitted to the forces in small, randomly shaken supercells, in r²SCAN and in PBEsol. HSE06 has no fit of its own. It takes r²SCAN's, with the third order multiplied by 1.04, the ratio of the two methods' cubic forces in one shaken supercell.", "The conductivity is the lattice's alone, with three-phonon, four-phonon and natural isotope scattering, and is a mean over directions unless one is named. Relaxation times were summed over a mesh of 29,791 wavevectors, except in the three lowest branches, which our own script summed over 6,000 distinct ones that crowd towards Γ. There the three- and four-phonon rates are interpolated, with the three-phonon ones near Γ calculated on meshes two and four times as fine. For longer waves than were calculated, both are taken to fall as the square of the frequency. What the full solution of the Boltzmann equation adds to the relaxation times' result was taken from a mesh of 9,261 wavevectors, and the tunnelling between branches was added."], "known_error": "This method missed our pass mark against measurements at 300 K. For 11 impurities that give few free carriers, r²SCAN's added thermal resistivity is typically off by a factor of 1.6, either way, where the mark was 1.5. The worst three are off by 2.5 to 3, and the conductivity itself typically by 22%. Of 21 pairs of their samples that differ clearly, 15 are in the right order. A twelfth impurity gave no result. It's much worse for dopants that give free carriers. For five in Si, 3C-SiC and GaN, the measured added resistivity is typically four times r²SCAN's, and can be far more, probably because the carriers' own scattering is left out. So these values aren't those of a crystal with that many free carriers. The change in the force constants is cut off beyond the nearest atoms, in every method alike. Against r²SCAN's own forces for a frozen sound wave, on ten dopants, that put the bonds' part of the scattering off by about 10% in the middle of the acoustic band, and by a typical factor of 1.5 (2.7 at worst) at the lowest frequencies tested, either way. Against published calculations of 12 defects, r²SCAN's added resistivity is within 40% for nine. For three shallow dopants it's about two to four times smaller than theirs, which we haven't explained."}, "results": {"r²SCAN": {"mean_conductivity_at_300_K_without_free_carriers_W_per_m_K": {"pure": 62.6, "1e17 per cm³": 62.0, "1e18 per cm³": 57.0, "1e19 per cm³": 36.7, "1e20 per cm³": 13.4, "1e21 per cm³": 4.1}, "defects_per_cm3_that_lower_it_by": {"a tenth": 1.2e+18, "half": 1.6e+19}, "with_1e20_defects_per_cm3": {"fall_at_300_K_percent": 79, "added_thermal_resistivity_at_300_K_m_K_per_kW": 58, "other_conductivities_W_per_m_K": {"at 200 K": {"pure": 104, "with_defects": 17.3}, "at 400 K": {"pure": 42.9, "with_defects": 11.3}, "at 600 K": {"pure": 25.1, "with_defects": 8.78}, "with boundaries that limit free paths to 20 nm, at 300 K": {"pure": 6.33, "with_defects": 3.28}, "with boundaries that limit free paths to 100 nm, at 300 K": {"pure": 17.9, "with_defects": 5.27}, "with boundaries that limit free paths to 1000 nm, at 300 K": {"pure": 42.6, "with_defects": 8.09}}, "below_which_half_of_the_heat_is_carried_by_relaxation_times_at_300_K": {"frequency_THz": {"pure": 1.9}, "free_path_nm": {"pure": 350}}, "mean_scattering_rates_of_phonons_at_300_K_per_ns": {"0.5 THz": {"in_the_pure_crystal": 1.5}, "1 THz": {"in_the_pure_crystal": 2.8}, "1.5 THz": {"in_the_pure_crystal": 8.6}, "2 THz": {"in_the_pure_crystal": 19}, "3 THz": {"in_the_pure_crystal": 14}}}, "lowest_resonance": {"frequency_THz": 3.1}, "the_neighbours_of_the_empty_site": [{"to": "2 Al", "distance_Å": 2.15}, {"to": "2 Al", "distance_Å": 3.14}], "Sb's_neighbours_in_the_pure_crystal": [{"to": "4 Al", "distance_Å": 2.68, "stretching_constant_eV_per_Å2": 5.0}]}, "PBEsol": {"mean_conductivity_at_300_K_without_free_carriers_W_per_m_K": {"pure": 40.7, "1e17 per cm³": 40.2, "1e18 per cm³": 37.0, "1e19 per cm³": 25.2, "1e20 per cm³": 10.3, "1e21 per cm³": 3.32}, "defects_per_cm3_that_lower_it_by": {"a tenth": 1.2e+18, "half": 2e+19}, "with_1e20_defects_per_cm3": {"fall_at_300_K_percent": 75, "added_thermal_resistivity_at_300_K_m_K_per_kW": 72, "other_conductivities_W_per_m_K": {"at 200 K": {"pure": 68.7, "with_defects": 13.5}, "at 400 K": {"pure": 28.0, "with_defects": 8.57}, "at 600 K": {"pure": 16.6, "with_defects": 6.51}, "with boundaries that limit free paths to 20 nm, at 300 K": {"pure": 5.02, "with_defects": 2.71}, "with boundaries that limit free paths to 100 nm, at 300 K": {"pure": 12.2, "with_defects": 4.12}, "with boundaries that limit free paths to 1000 nm, at 300 K": {"pure": 25.9, "with_defects": 6.14}}, "below_which_half_of_the_heat_is_carried_by_relaxation_times_at_300_K": {"frequency_THz": {"pure": 1.3}, "free_path_nm": {"pure": 400}}, "mean_scattering_rates_of_phonons_at_300_K_per_ns": {"0.5 THz": {"in_the_pure_crystal": 1.7}, "1 THz": {"in_the_pure_crystal": 3.1}, "1.5 THz": {"in_the_pure_crystal": 17}, "2 THz": {"in_the_pure_crystal": 35}, "3 THz": {"in_the_pure_crystal": 35}}}, "lowest_resonance": "none up to 3.3 THz, below which over 90% of the pure crystal's heat is carried", "the_neighbours_of_the_empty_site": [{"to": "2 Al", "distance_Å": 2.11}, {"to": "2 Al", "distance_Å": 3.13}], "Sb's_neighbours_in_the_pure_crystal": [{"to": "4 Al", "distance_Å": 2.67, "stretching_constant_eV_per_Å2": 5.0}]}}, "structure": {"host": {"cell_in_Å": {"r²SCAN": {"a": 6.184}, "PBEsol": {"a": 6.169}}, "sites_in_r²SCAN": [["Al", "4a", 0.0, 0.0, 0.0], ["Sb", "4c", 0.25, 0.25, 0.25]], "starting_structure": "a measured one from the Crystallography Open Database"}, "nearby_atoms_in_r²SCAN_in_Å_from_the_empty_site_with_x_along_a_and_y_in_the_plane_of_a_and_b": [["Al", 1.11, -1.11, 1.48], ["Al", -1.11, 1.11, 1.48], ["Al", -1.82, -1.82, -1.8], ["Al", 1.82, 1.82, -1.8], ["Sb", 2.86, -2.86, 0.07], ["Sb", -2.86, 2.86, 0.07], ["Sb", 3.01, 0.02, 3.06], ["Sb", -0.02, -3.01, 3.06], ["Sb", -3.01, -0.02, 3.06], ["Sb", 0.02, 3.01, 3.06], ["Sb", -3.12, 0.03, -3.13], ["Sb", -0.03, 3.12, -3.13], ["Sb", 0.03, -3.12, -3.13], ["Sb", 3.12, -0.03, -3.13], ["Sb", 3.13, 3.13, 0.05], ["Sb", -3.13, -3.13, 0.05]]}, "notes": {"on all the methods": ["These values are for this defect alone, spread at random, with no clusters or precipitates. The higher concentrations may be far more than the crystal can dissolve.", "A charged defect comes with free carriers or with other defects that balance its charge, and their own scattering is left out, as is any heat that carriers conduct. For a shallow dopant, the free carriers can scatter more than the dopant does.", "The charge's pull on the ions is included only within the supercell. In 16 tests in r²SCAN, carrying it on to 11 Å by Coulomb's law typically raised the added resistivity by about 10% (from −4 to +21%), so it's probably a little low here, unless other charges screen that pull. The rates at the lowest frequencies typically rose by half, and at most nearly threefold, while some others fell. In 56 more tests it moved the lowest resonance by over 10% in about a tenth, and at most by a factor of two.", "Spin–orbit coupling is left out.", "In r²SCAN, the added resistivity at 1e20 per cm³ changes by 1.6% without the finest mesh of wavevectors, by relaxation times.", "The pure crystal's own force constants and scattering rates were calculated once beforehand, in 218 core-hours, which the runs below leave out.", "VASP prints its BRMIX warning once in a charged cell's first, rough run, since that starts from neutral atoms' density. That one is harmless."], "on r²SCAN": ["Left free, it lost some of the symmetry of r²SCAN's structure in the small supercell, but gained only 3 meV by that. The single k-point lacks that symmetry too and is the likely cause, so it was relaxed again with the symmetry held, and that is the structure used."], "on HSE06": ["Left free, it lost some of the symmetry of r²SCAN's structure in the small supercell, but gained under 1 meV by that. The single k-point lacks that symmetry too and is the likely cause, so it was relaxed again with the symmetry held, and that is the structure used."], "on PBEsol": ["An atom beside the defect is held so loosely that it would move by 0.22 Å (root mean square) along its softest direction at 300 K, against 0.11 Å in the pure crystal. Harmonic force constants describe that poorly, so these values are rough.", "Left free, it lost some of the symmetry of r²SCAN's structure in the small supercell, but gained only 1 meV by that. The single k-point lacks that symmetry too and is the likely cause, so it was relaxed again with the symmetry held, and that is the structure used."]}, "run_times": ["r²SCAN relaxation in VASP, 11 runs (63 to 215 atoms): 561 to 2,026 s each on 32 vCPUs (AMD EPYC, Intel Xeon).", "r²SCAN relaxation in VASP (63 atoms): 70 s on 16 vCPUs (AMD EPYC).", "r²SCAN force constants in VASP (63 atoms): 1,455 s on 16 vCPUs (Intel Xeon).", "the change in the force constants, and the supercell's stability, 4 runs: 2 to 3 s each on 4 vCPUs (AMD EPYC, Intel Xeon).", "r²SCAN force constants in VASP, 6 runs (215 atoms): 1,238 to 3,645 s each on 32 vCPUs (AMD EPYC).", "the T-matrix, and the Boltzmann equation in phono3py, 3 runs: 247 to 379 s each on 16 vCPUs (AMD EPYC, Intel Xeon).", "the scattering's phase shifts, for any resonances, 3 runs: 61 to 77 s each on 16 vCPUs (AMD EPYC).", "HSE06 relaxation in VASP, 2 runs (63 atoms): 418 to 585 s each on 16 vCPUs (AMD EPYC, Intel Xeon).", "HSE06 force constants in VASP, 2 runs (63 atoms): 1,502 to 2,056 s each on 16 vCPUs (AMD EPYC, Intel Xeon).", "PBEsol relaxation in VASP, 2 runs (63 atoms): 123 to 153 s each on 16 vCPUs (AMD EPYC).", "PBEsol force constants in VASP (63 atoms): 574 s on 16 vCPUs (Intel Xeon)."]}